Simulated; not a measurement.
{"formula": "BaF3", "space_group": "R-3m", "property": "effective masses", "method": {"name": "r²SCAN without spin–orbit coupling or phonons, as the bare bands' conductivity masses, averaged over each edge's carriers at 300 K", "program": "The DFT code and BoltzTraP2 26.3.1"}, "notes": ["A carrier's mass is the harmonic mean over directions.", "The distance to the next band is the least at one k-point, among the states within 0.1 eV of the edge.", "The masses are averaged over magnetic domains.", "The moments are held in their order, which a real crystal may have lost at 300 K. Another order, even of nearly the same energy, can halve or double a heavy mass.", "Values are capped at 50 mₑ. A heavier mass is only rough, and the interpolation's noise can make it far too light.", "The remaining notes are on the crystal's structure and ground state.", "Where the moments lie on non-metals, the gap in r²SCAN can be far narrower than a hybrid functional's.", "r²SCAN can choose the wrong magnetic order, or give one to a crystal that really has none."], "caution": "Some of these results are doubtful; see the notes after them.", "structure": {"cell": {"a": 4.618, "c": 9.786}, "sites": [["Ba", "3a", 0, 0, 0], ["F", "3b", 0, 0, 0.5], ["F", "6c", 0, 0, 0.2732]], "relaxed_in": "r²SCAN", "starting_structure": "a calculated one from the Materials Project"}, "values": {"electron_mass_mₑ": 21, "electron_masses_by_direction_mₑ": {"in the ab plane": "over 50", "along c": 8.5}, "electron_density_of_states_mass_mₑ": 29, "effective_density_of_conduction_states_at_300_K_per_cm3": 3.9e+21, "distance_to_the_next_conduction_band_of_its_spin_eV": "over 5", "hole_mass_mₑ": 7.6, "hole_masses_by_direction_mₑ": {"in the ab plane": 15, "along c": 3.8}, "hole_density_of_states_mass_mₑ": 18, "effective_density_of_valence_states_at_300_K_per_cm3": 2e+21, "distance_to_the_next_valence_band_of_its_spin_eV": 0.0}, "ground_state": {"method": "r²SCAN", "program": "dft", "energy_above_hull_meV_per_atom": 13, "magnetic_order": "antiferromagnetic", "kind_of_order_is_decided_in_this_method": false}, "notes_on_the_results": {"notes": ["Electrons: 73 mₑ in the ab plane and 8.49 along c, with a harmonic mean of 20.7. Their density-of-states mass, with all bands and valleys, is 28.9 mₑ. At the edge's own wavevector, the next band of its spin lies 8.12 eV higher. Among the states within 0.1 eV of the edge, that vertical distance falls to about 7.36 eV.", "The gap of these bands, 1.69 eV, is well under HSE06's, 2.97, so their edges may be other states than the real ones, or have other shapes.", "The magnetic cell is twice as large as the crystal's primitive cell. That folds the bands, so the next band can be the same one, brought from another wavevector.", "The remaining notes are on the crystal's structure and ground state.", "The crystal's relaxation began in space group I4/mmm with 4 atoms in the primitive cell, and didn't keep that symmetry.", "The magnetic order is undecided, since the lowest states are too close to rank with confidence.", "The gap depends on the order: in r²SCAN and on the same k-points, another state, with a net moment of 1.0 μB per formula unit, has a gap that is 0.25 eV narrower."], "on_the_method": {"known_error": "We have no test on magnets or on bands as narrow as its electrons' and holes', whose masses depend strongly on the functional, and whose real carriers often hop as small polarons."}}, "run_times": {"this_property": ["r²SCAN single point with band energies, 6 runs (8 atoms, 2,048 k-points, spin-polarised): from 31 s (bands at 307 k-points) to 46 s (bands at 2 k-points) on 16 vCPUs, summing to 3.7 min.", "BoltzTraP2, band interpolation and Boltzmann transport (8 atoms, 16 bands, 679 irreducible k-points): 19 s on 4 vCPUs (AMD EPYC).", "Together these used 61 vCPU-minutes."]}}